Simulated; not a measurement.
{"formula": "Ba3Au4Sb2", "space_group": "C2/m", "property": "electric field gradients and quadrupole couplings", "method": {"name": "r²SCAN+rVV10", "program": "dft", "known_error": "These runs use's own PAW data, which differ from the ground state's."}, "notes": ["The gradients are for atoms at rest. Vzz is the tensor's principal value of largest size. A coupling is the size of eQVzz/h, for the isotope's tabulated quadrupole moment Q (Stone, IAEA, INDC(NDS)-0833, 2021). A site's number counts its element's sites in the structure's order.", "Spin–orbit coupling is left out, which can move the gradients at and beside Au and Sb. In our tests it moved some heavy elements' by next to nothing, and Bi's in Bi₂Se₃ by over half."], "caution": "Some of these results are doubtful; see the notes after them.", "values": {"sites": {"Ba1": {"Vzz_1e21_V_per_m2": 5.37, "asymmetry": 0.71, "isotope": "137Ba", "quadrupole_coupling_size_MHz": 30.6, "highest_NQR_line_MHz": 16.5}, "Ba2": {"Vzz_1e21_V_per_m2": -4.97, "asymmetry": 0.59, "isotope": "137Ba", "quadrupole_coupling_size_MHz": 28.4, "highest_NQR_line_MHz": 15.0}, "Au1": {"Vzz_1e21_V_per_m2": 45.3, "asymmetry": 0.12, "Vzz_axis": "at 90° to its shortest bond (to Sb)", "isotope": "197Au", "quadrupole_coupling_size_MHz": 600, "highest_NQR_line_MHz": 301}, "Au2": {"Vzz_1e21_V_per_m2": 40.6, "asymmetry": 0.22, "Vzz_axis": "at 90° to its shortest bond (to Au)", "isotope": "197Au", "quadrupole_coupling_size_MHz": 537, "highest_NQR_line_MHz": 271}, "Sb": {"Vzz_1e21_V_per_m2": -23.9, "asymmetry": 0.32, "isotope": "121Sb", "quadrupole_coupling_size_MHz": 313, "highest_NQR_line_MHz": 92.1}}}, "structure": {"cell": {"a": 12.272, "b": 4.754, "c": 9.494, "beta": 104.89}, "sites": [["Ba", "2a", 0, 0, 0], ["Ba", "4i", 0.3354, 0, 0.3303], ["Au", "4i", 0.0554, 0, 0.3899], ["Au", "4i", 0.2777, 0, 0.9434], ["Sb", "4i", 0.3894, 0, 0.7187]], "relaxed_in": "r²SCAN+rVV10", "starting_structure": "a calculated one from the Alexandria database"}, "ground_state": {"method": "r²SCAN+rVV10", "program": "dft", "energy_above_hull_meV_per_atom": 45, "magnetic_order": "none"}, "notes_on_the_results": {"notes": ["By Löwdin's projections in the DFT code, Au1's d orbitals hold 9.70 electrons, and dxy + dx²−y² − (dxz + dyz)/2 − dz² is −0.04, with z along the axis of Vzz; Au2's d orbitals hold 9.72 electrons, and dxy + dx²−y² − (dxz + dyz)/2 − dz² is −0.02, with z along the axis of Vzz. These counts move charge from anions to cations, so they compare only between sites with like neighbours, and to about 0.03 electron. A positive imbalance makes Vzz more positive, but uneven p orbitals, which aren't counted, often outweigh it.", "The gradient at Au1 and Au2 is less sure than the known error says. Those of linear gold(I) were 11 to 38% too small, and those of square-planar gold(III) up to 1.9 mm/s off, most of all where the measured one is near zero.", "At Ba1, Ba2 and Sb, a coarser mesh of k-points may change the gradient by up to a quarter, or by 0.04 × 10²¹ V/m² where it is small."]}, "run_times": {"this_property": ["r²SCAN+rVV10 single point with electric field gradients (9 atoms, 1,600 k-points): 1.9 min on 16 vCPUs (Intel Xeon).", "r²SCAN+rVV10 single point with electric field gradients on a coarser k-mesh as a check (9 atoms, 768 k-points): 3.2 min on 4 vCPUs (Intel Xeon).", "r²SCAN+rVV10 single point (9 atoms, 384 k-points): 25 s on 16 vCPUs (AMD EPYC).", "Together these used 50 vCPU-minutes."]}}